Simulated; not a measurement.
{"formula": "La2Bi4O9", "space_group": "C2", "property": "surface energy and band edges", "of": {"face": "(4 0 1)", "terminations": ["O, with Bi (out of BiO) at 0.19 Å, O at 1.30 Å, O at 1.62 Å, BiO at 1.97 Å, La at 2.27 Å, O (out of BiO) at 2.39 Å and O at 3.57 Å beneath it as cut", "O, with Bi (out of BiO) at 0.19 Å, O at 1.62 Å, BiO at 1.97 Å, La at 2.27 Å, O (out of BiO) at 2.39 Å and O at 3.57 Å beneath it as cut"]}, "method": {"name": "r²SCAN on a slab", "program": "dft"}, "notes": ["The cut isn't flat, but goes round some atoms.", "The cut breaks 8.5 Bi–O (2.32 to 2.70 Å) and 2.8 La–O (2.45 Å) bonds per nm², besides 1.4 Bi–O (3.01 Å) contacts, for the two new faces together.", "The slab's two sides differ, so its energy and stress are their means, and any pair of numbers is in the order of the terminations.", "The slab is bare and stoichiometric. A learned potential (PET-OMat) chose its cut.", "The values leave out spin–orbit coupling.", "The remaining notes are on the crystal's structure and ground state.", "The gap in r²SCAN is typically 20 to 30% too narrow, by our tests."], "caution": "Some of these results are doubtful; see the notes after them.", "values": {"mean_surface_energy_J_per_m2": null, "ionisation_energy_eV": null, "electron_affinity_eV": null}, "structure": {"cell": {"a": 18.259, "b": 4.041, "c": 6.92, "beta": 97.52}, "sites": [["La", "4c", 0.2437, 0, 0.751], ["Bi", "4c", 0.0774, 0.5328, 0.8745], ["Bi", "4c", 0.0857, 0.997, 0.347], ["O", "2a", 0, 0.9271, 0], ["O", "4c", 0.1024, 0.9452, 0.6813], ["O", "4c", 0.1066, 0.5106, 0.2102], ["O", "4c", 0.1959, 0.4992, 0.9106], ["O", "4c", 0.2016, 0.0071, 0.3874]], "relaxed_in": "r²SCAN", "starting_structure": "a calculated one from the Alexandria database", "slab": {"atoms": 75, "thickness_A": 17.8, "surface_cell": {"a": 4.04, "b": 17.66, "gamma": 83.4}}}, "ground_state": {"method": "r²SCAN", "program": "dft", "energy_above_hull_meV_per_atom": 58, "magnetic_order": "none"}, "notes_on_the_results": {"notes": ["As cut, the slab has an electric field inside, from a polar cut or from charge that passes between its sides, and it wasn't relaxed. Another termination of this face needn't have one. Such a field tilts a slab's levels, and makes its energy depend on its thickness. So its figures are unreliable, and none is given as a value."], "on_the_method": {"known_error": "None applies, since it gives no value."}}, "run_times": {"this_property": ["The learned potential PET-OMat, first guess at the structure, which DFT may not use (15 atoms): 10 s on 4 vCPUs (AMD EPYC).", "The learned potential PET-OMat, screening and relaxations of candidate slabs, 6 runs (at most 128 atoms): from 2.1 min (1 face) to 9.0 min (16 faces) on 16 vCPUs, summing to 24 min.", "r²SCAN single point, 21 runs: from 19 s (30 atoms, 42 k-points) to 16 min (150 atoms, 24 k-points, cell with vacuum) on 16 vCPUs, summing to 73 min.", "r²SCAN single point, 8 runs: from 23 s (15 atoms, 50 k-points) to 67 s (30 atoms, 10 k-points, cell with vacuum) on 4 vCPUs (AMD EPYC), summing to 4.5 min.", "r²SCAN single point (180 atoms, 20 k-points, cell with vacuum): 11 min on 32 vCPUs (AMD EPYC).", "r²SCAN relaxation in a fixed cell, 3 runs (cell with vacuum): from 27 s (30 atoms, 8 k-points, 6 steps) to 3.1 min (120 atoms, 4 k-points, 8 steps) on 16 vCPUs (AMD EPYC), summing to 4.2 min.", "r²SCAN single point with band energies (45 atoms, 10 k-points, bands at 24 k-points, cell with vacuum): 75 s on 16 vCPUs (AMD EPYC).", "r²SCAN single point with band energies, 2 runs (15 atoms, bands at 1 k-point): 13 s (30 k-points) and 16 s (48 k-points) on 4 vCPUs (AMD EPYC).", "HSE06 single point with band energies (15 atoms, 48 k-points, bands at 1 k-point): 82 s on 16 vCPUs (Intel Xeon).", "HSE06 single point (30 atoms, 3 k-points, cell with vacuum): 3.1 min on 16 vCPUs (AMD EPYC).", "Together these used 35 vCPU-hours.", "These runs were for 8 cuts of its faces together."]}}